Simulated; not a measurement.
{"formula": "C7H10BrNO4S", "space_group": "P-1", "property": "orbital make-up of the electronic states", "method": {"name": "r²SCAN+rVV10, with Löwdin's projections of the states", "program": "our DFT code", "known_error": "In our tests on 61 crystals, our DFT code and VASP agreed within 0.05 eV on a centre and 1 point on a share nine times in ten, but another choice of orbitals often changes a share by 10 to 60% of itself, and typically moves a centre by 0.1 eV, or by 0.3 for an early metal's d and 0.7 for a metal's p."}, "notes": ["Our DFT code projects the states on free atoms' orbitals, made orthogonal by Löwdin's method, and our own script averages over energy, so counts and shares are approximate.", "A shell's centre is the mean energy of the middle 80% of its filled states, over all its element's atoms, and its marks are the means around their 10% and 90% points. Its count includes its share of the bonds, so a formally empty shell has one too.", "What a shell has below the lowest energy that is counted, as in the 2s bands of N, O and F, is left out, so its count can be short.", "Energies are from the valence-band top, and states are counted down to −12 eV. A shell may have gaps between its marks, so its centre is a mean and needn't be a level. Weight in a distant band can pull a mark far out, and the centre too.", "The shares of the highest filled and the lowest empty state are means over any states that are degenerate with them. Those within 0.3 eV can differ, since a flatter band nearby can outweigh that state.", "The rest of the states lies in shells that aren't named, such as most elements' outer s, or in no orbital, as between the atoms.", "These states are calculated without spin–orbit coupling, which would split Br 4p.", "The remaining notes are on the crystal's structure and ground state.", "In a crystal of molecules, the gap in r²SCAN+rVV10 was typically 35 to 45% narrower than by G₀W₀ in our tests."], "values": {"filled_shells": {"C 2p": {"electrons_per_atom": 2.8, "centre_eV": -4.41, "lower_mark_eV": -8.7, "upper_mark_eV": -0.8}, "H 1s": {"electrons_per_atom": 0.6, "centre_eV": -5.92, "lower_mark_eV": -9.7, "upper_mark_eV": -3.0}, "O 2p": {"electrons_per_atom": 4.9, "centre_eV": -3.8, "lower_mark_eV": -8.2, "upper_mark_eV": -1.3}, "N 2p": {"electrons_per_atom": 3.9, "centre_eV": -7.63, "lower_mark_eV": -9.5, "upper_mark_eV": -4.3}, "S 3p": {"electrons_per_atom": 1.3, "centre_eV": -7.03, "lower_mark_eV": -9.7, "upper_mark_eV": -4.3}, "Br 4p": {"electrons_per_atom": 5.0, "centre_eV": -2.02, "lower_mark_eV": -5.2, "upper_mark_eV": -0.5}}, "shares_within_0.3_eV_of_the_valence_band_top_percent": {"C 2p": 60, "Br 4p": 33, "H 1s": 3, "O 2p": 2, "N 2p": 1, "the rest": 1}, "shares_within_0.3_eV_of_the_conduction_band_bottom_percent": {"C 2p": 87, "H 1s": 3, "Br 4p": 2, "the rest": 8}, "shares_of_the_highest_filled_state_percent": {"C 2p": 56, "Br 4p": 38, "O 2p": 3, "H 1s": 2, "N 2p": 1, "the rest": 1}, "shares_of_the_lowest_empty_state_percent": {"C 2p": 86, "H 1s": 3, "Br 4p": 3, "the rest": 8}}, "structure": {"cell": {"a": 4.88, "b": 6.317, "c": 16.179, "alpha": 97.51, "beta": 94.95, "gamma": 100.74}, "sites": [["C", "2i", 0.0244, 0.1188, 0.362], ["C", "2i", 0.0523, 0.9145, 0.3224], ["C", "2i", 0.1146, 0.166, 0.7537], ["C", "2i", 0.1604, 0.7629, 0.6707], ["C", "2i", 0.2502, 0.7864, 0.3579], ["C", "2i", 0.295, 0.046, 0.7874], ["C", "2i", 0.3229, 0.8457, 0.747], ["H", "2i", 0.0966, 0.3223, 0.7874], ["H", "2i", 0.1774, 0.6071, 0.637], ["H", "2i", 0.1893, 0.739, 0.4175], ["H", "2i", 0.2491, 0.5814, 0.9636], ["H", "2i", 0.2527, 0.64, 0.3143], ["H", "2i", 0.3229, 0.1558, 0.9146], ["H", "2i", 0.4665, 0.7546, 0.774], ["H", "2i", 0.4629, 0.884, 0.3714], ["H", "2i", 0.4127, 0.9658, 0.1131], ["H", "2i", 0.421, 0.7135, 0.1333], ["O", "2i", 0.1243, 0.0808, 0.0937], ["O", "2i", 0.2202, 0.7144, 0.9392], ["O", "2i", 0.2232, 0.3501, 0.9995], ["O", "2i", 0.2185, 0.4688, 0.1477], ["N", "2i", 0.4544, 0.1343, 0.8688], ["S", "2i", 0.1064, 0.2974, 0.0769], ["Br", "2i", 0.2536, 0.2452, 0.464]], "relaxed_in": "r²SCAN+rVV10", "starting_structure": "a measured one from the Crystallography Open Database"}, "ground_state": {"method": "r²SCAN+rVV10", "program": "our DFT code", "energy_above_hull_meV_per_atom": 186, "magnetic_order": "none"}, "notes_on_the_results": {"notes": ["The remaining notes are on the crystal's structure and ground state.", "Its volume ends 5% smaller than in the measured structure from which it began. The calculation leaves out thermal and zero-point expansion."]}, "run_times": {"this_property": ["Our DFT code, r²SCAN+rVV10 single point with density of states (48 atoms, 72 k-points, 432-point k-mesh for the density of states): 80 s on 16 vCPUs (AMD EPYC)."]}}